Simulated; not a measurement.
{"formula": "TiCl4·5H2O", "space_group": "C2/c", "property": "spin–orbit splittings at the band edges", "method": {"name": "r²SCAN with spin–orbit coupling", "program": "dft", "known_error": "In our tests on 11 semiconductors with no atom heavier than tellurium, r²SCAN's split-off energies were typically 5% under the measured ones (in Carrier and Wei, arXiv:cond-mat/0403409), while its gaps are usually too narrow, and its spin splittings have had only one test against measurement (Sakano et al., arXiv:1205.3005)."}, "notes": ["The bands, and so the gap, were made self-consistent with spin–orbit coupling, with no atom moved.", "The crystal has an inversion, which with time reversal keeps every level twofold, so no band's spins are split.", "Coordinates of k are in the reciprocal axes of the conventional cell.", "The remaining notes are on the crystal's structure and ground state.", "In a crystal of molecules, the gap in r²SCAN+rVV10 was typically 35 to 45% narrower than by G₀W₀ in our tests."], "structure": {"cell": {"a": 12.034, "b": 9.665, "c": 8.453, "beta": 105.85}, "sites": [["Ti", "4e", 0, 0.2405, 0.25], ["O", "4e", 0, 0.6824, 0.25], ["O", "8f", 0.0834, 0.0819, 0.3884], ["O", "8f", 0.1428, 0.114, 0.711], ["H", "8f", 0.0307, 0.3782, 0.8432], ["H", "8f", 0.0961, 0.1955, 0.7236], ["H", "8f", 0.1118, 0.0829, 0.5109], ["H", "8f", 0.1151, 0.0049, 0.3351], ["H", "8f", 0.2225, 0.1454, 0.7514], ["Cl", "8f", 0.1114, 0.3958, 0.4305], ["Cl", "8f", 0.135, 0.2232, 0.0987]], "relaxed_in": "r²SCAN+rVV10", "starting_structure": "a guess, made by putting other elements into another crystal's structure, and relaxing or resizing it with learned potentials"}, "values": {"r²SCAN_gap_without_the_coupling_eV": 2.76, "r²SCAN_gap_with_the_coupling_eV": 2.75, "valence_top_at": "near k = (0, 0.25, 0)", "conduction_bottom_at": "Γ", "valence_spin_splitting_meV": 0, "valence_spin_splitting_coefficient_α_eV_Å": 0, "conduction_spin_splitting_meV": 0, "conduction_spin_splitting_coefficient_α_eV_Å": 0}, "ground_state": {"method": "r²SCAN+rVV10", "program": "dft", "energy_above_hull_meV_per_atom": 0, "magnetic_order": "none"}, "notes_on_the_results": {"notes": ["Without the coupling, neither edge is a threefold level that lies clear of the other bands, so no split-off energy is given."]}, "run_times": {"this_property": ["r²SCAN single point (40 atoms, 24 k-points): 6 s on 4 vCPUs (AMD EPYC).", "r²SCAN single point (40 atoms, 90 k-points): 6 s on 16 vCPUs (AMD EPYC).", "r²SCAN single point with band energies, 3 runs (40 atoms, 24 k-points): from 4 s (bands at 15 k-points) to 9 s (bands at 81 k-points) on 16 vCPUs (AMD EPYC), summing to 18 s.", "r²SCAN+SOC single point with band energies (40 atoms, 24 k-points, with a search for the band edges over many further k-points): 11 s on 16 vCPUs (AMD EPYC).", "Together these used 9.7 vCPU-minutes."]}}